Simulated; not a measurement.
{"formula": "Sr2HfPd3Sb4", "space_group": "P-4m2", "property": "orbital make-up of the electronic states", "method": {"name": "r²SCAN, with Löwdin's projections of the states", "program": "our DFT code", "known_error": "In our tests on 61 crystals, our DFT code and VASP agreed within 0.05 eV on a centre and 1 point on a share nine times in ten, but another choice of orbitals often changes a share by 10 to 60% of itself, and typically moves a centre by 0.1 eV, or by 0.3 for an early metal's d and 0.7 for a metal's p."}, "notes": ["Our DFT code projects the states on free atoms' orbitals, made orthogonal by Löwdin's method, and our own script averages over energy, so counts and shares are approximate.", "A shell's centre is the mean energy of the middle 80% of its filled states, over all its element's atoms, and its marks are the means around their 10% and 90% points. Its count includes its share of the bonds, so a formally empty shell has one too.", "Energies are from the Fermi level, and states are counted down to −12 eV, or −17 for Hf 5d, Sb 5s and Sb 5p. A shell may have gaps between its marks, so its centre is a mean and needn't be a level. Weight in a distant band can pull a mark far out, and the centre too.", "Densities of states are of both spins, and are converged to about 5%, except beside narrow peaks and in dips. Those at the Fermi level are averaged over about 0.1 eV, so beside a steep edge they take in its tail.", "The rest of the states lies in shells that aren't named, such as most elements' outer s, or in no orbital, as between the atoms. Most metals' empty p shells aren't projected on, so their neighbours' counts and shares take in part of that weight.", "The empty d shell of Sr is projected on for the shares, and not for the counts.", "The d shell of Sr is wide enough to take in part of the neighbours' states, so its weight at the Fermi level can be too high.", "These states are calculated without spin–orbit coupling, which would split Hf 5d and Sb 5p."], "structure": {"cell": {"a": 4.573, "c": 11.676}, "sites": [["Sr", "2g", 0, 0.5, 0.2657], ["Hf", "1a", 0, 0, 0], ["Pd", "1b", 0.5, 0.5, 0], ["Pd", "2g", 0, 0.5, 0.628], ["Sb", "1c", 0.5, 0.5, 0.5], ["Sb", "1d", 0, 0, 0.5], ["Sb", "2g", 0, 0.5, 0.8584]], "relaxed_in": "r²SCAN", "starting_structure": "a calculated one from the Alexandria database"}, "values": {"filled_shells": {"Hf 5d": {"electrons_per_atom": 3.1, "centre_eV": -2.55, "lower_mark_eV": -6.6, "upper_mark_eV": -0.6}, "Pd 4d": {"electrons_per_atom": 9.4, "centre_eV": -3.38, "lower_mark_eV": -4.8, "upper_mark_eV": -1.8}, "Sb 5s": {"electrons_per_atom": 1.6, "centre_eV": -9.98, "lower_mark_eV": -11.4, "upper_mark_eV": -4.5}, "Sb 5p": {"electrons_per_atom": 3.8, "centre_eV": -3.56, "lower_mark_eV": -5.7, "upper_mark_eV": -1.1}}, "states_at_the_fermi_level_per_eV_per_atom": 0.4, "mean_states_per_eV_per_atom_in_ranges_from_the_fermi_level": {"−1.5 to 0 eV": 0.39, "−0.3 to 0 eV": 0.19, "0 to 0.3 eV": 0.55, "0 to 1.5 eV": 0.46}, "shares_at_the_fermi_level_percent": {"Hf 5d": 48, "Sb 5p": 14, "Sr 4d": 13, "Pd 4d": 12, "Sb 5s": 2, "the rest": 11}, "states_at_the_fermi_level_per_eV_per_atom_of_its_element": {"Sr 4d": 0.26, "Hf 5d": 1.89, "Pd 4d": 0.16, "Sb 5s": 0.022, "Sb 5p": 0.14}}, "ground_state": {"method": "r²SCAN", "program": "our DFT code", "energy_above_hull_meV_per_atom": 68, "magnetic_order": "none"}, "notes_on_the_results": {"notes": ["Within 1.5 eV of the Fermi level the density of states, per eV and atom and averaged over about 0.1 eV, is highest (0.72) at the lower end of that range. Within 1.5 eV of the Fermi level it is lowest (0.15) at −0.15 eV."]}, "run_times": {"this_property": ["Our DFT code, r²SCAN single point with density of states, 2 runs (10 atoms, 192 k-points, 1,176-point k-mesh for the density of states): 39 to 45 s each on 16 vCPUs (AMD EPYC).", "Of these, the runs added for the analysis of the shells (methods run: r²SCAN) used 10 vCPU-minutes.", "Of these, the runs added for the analysis of the Fermi level (methods run: r²SCAN) used 12 vCPU-minutes.", "A calculation may also rest on runs that weren't added for it."]}}